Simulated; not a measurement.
{"film": "amorphous In–Zn oxide (In:Zn = 1:5)", "defect": "one Cl in place of an O", "method": "Plane-wave PAW DFT in our DFT code, at the one k-point (¼, ¼, ¼) and at the film's own fixed lattice. r²SCAN found the structures, with the middle of a smooth cutoff at 330 eV in the searches and then at 540 eV. HSE06, DD-PBE0 and HISS are single points at those structures, at 510 eV. DD-PBE0 has 1/ε∞ = 0.253 of exact exchange, by the film's calculated ε∞, and HISS is a double range-separated hybrid. An even number of electrons was relaxed without spin, and then tested for a lower magnetic state in r²SCAN, but not in the hybrids. \"HSE06, relaxed\" is no single point, but has each structure converged again in HSE06. At each charge DFT relaxed starting structures about the site. Where a first round of those gave a form of the wanted sort, with an even number of electrons, a learned potential proposed more. The lowest form of that sort was taken, which needn't be the lowest in the cell. Where hops were searched, it then settled, step by step, into any lower minimum that it reaches with its charge kept, either over less than 0.2 eV or, if that minimum is no hop away, by a way no higher than its lowest hop. The film wasn't annealed about it. At +1 it's the ion Cl⁻ at the chosen O's site, or within 2.5 Å of it. At −1, r²SCAN searched for a form that traps two further electrons on metals, of which one lies within 4.2 Å of that site or of the ion. Where there is none, or the level (+1/−1) lies over the conduction edge, it's a shallow donor as far as this search shows, and any such trap is at most metastable. Its starts had the ion at or beside its site, so that form and level are for an ion that has had no time to diffuse away. Parting into a neutral vacancy and a distant ion is often lower, and is estimated apart, where both were calculated. That adds the vacancy's formation energy to that of the added ion that is its cell's lowest in r²SCAN, with no interaction or barrier. Charge 0 wasn't searched, since all three traps of one electron that we tested gave it to the band in a larger cell. A formation energy has the Fermi level at the same method's conduction edge, counts Cl from ½Cl₂ and O from ½O₂ at rest, and has Kumagai and Oba's correction for a charge's images. A level (q/q′) is the Fermi level at which those charges' lowest forms tie. Unless they say otherwise, levels are counted from the same method's conduction edge in the perfect cell, with its atoms at rest, so a positive one is in the band. The valence edge is that cell's highest filled level, and a level under it means that the holes would rather be in the band. Two charges' forms may lie at different places, and what is calculated from both then includes the energy of that move. A site that has no such form, as one that traps nothing, has no value. Two sites that lead to one form count once. Each quantity is over the sites that have it in all the methods shown, if there are at least four, and a method that lacks over a fifth of its sites isn't shown. Any groups are by the metals about the defect's anion, or for a level or a filling about the O that was taken out.", "film's_making": "The film is modelled by 6 cubic, periodic and stoichiometric cells of 150 atoms, with no surface and no hydrogen of their own. A learned potential cooled each from a melt, at 30 K/ps from 1,900 to 700 K, at no pressure. Most compositions were cooled more slowly, but those like this one then tend to crystallise. 2 more of this film's cells were dropped for beginning to crystallise. r²SCAN relaxed the cells to zero pressure, though a cube keeps a shear stress of about 1 GPa, and aged them: it put a vacancy (neutral, and +2) or a proton at each O, or a hydride beside each metal atom, relaxed, undid that and relaxed again, and kept any form that was over 0.04 eV lower with no O–O or metal–metal bond. A wider search can still find lower ones. A sputtered or ALD film isn't made so, and its structure may differ.", "known_errors": {"levels": "At 30 sites of ten such defects in three compositions, r²SCAN's search was repeated with up to twice the starts and other random shakes. Of their 55 forms, 51 kept their energy within 0.05 eV. The other four differed by 0.3 to 0.5 eV (20 to 35% of r²SCAN's mean gap), two each way, so a search can miss a lower form. The two that fell were among the five traps beside F or Cl, so the level (+1/−1) may well be too high, there by 0.15 eV. In cells four times as large, relaxed again in r²SCAN at the lower cutoff and with no new search, 55 formation energies moved by 0.13 eV, and 39 levels by 0.12 (root mean squares; both about 9% of that gap). Those of charged added O, of two holes and of two trapped electrons moved by up to 0.5. At the same structures, 16 r²SCAN levels differed in VASP by 0.04 eV, and 47 formation energies by 0.08 (root mean squares; 3 and 6% of that gap). At 15 sites this defect's formation energy at +1 was higher there, by 0.13 eV (9%) on average, for a reason that we haven't traced. From each method's conduction edge, 27 two-electron levels of added O, and of N, F or Cl in an O's place, lay on average 0.60 eV higher in r²SCAN than in the RPA with G₀W₀'s edge, and 0.42 higher in HSE06 (20 and 14% of G₀W₀'s gap). DD-PBE0's and HISS's differed from the RPA's by 2 and 4% of it (root mean squares)."}, "lab_check": {"levels": "No energy or level of this defect in an amorphous film was compared with a measurement, so those and their trends with composition are unchecked. In crystals, the enthalpies of making ZnCl₂, GaCl₃ and InCl₃ from their metals' oxides and Cl₂, with O₂ given off, were compared with measured ones, at 298 K and with r²SCAN's harmonic modes. HSE06's were 0.06 eV off for each Cl (a root mean square; 25% of these small enthalpies), within our bar of 0.2 eV, r²SCAN's 28%, DD-PBE0's 24% and HISS's 9%. HSE06's changes between metals were off by 12% of the measured changes, within our bar of 50%. None has dispersion, which would lower these open crystals, so errors may cancel there. HSE06's gap of amorphous InGaZnO₄ is 21% under measured ones, and DD-PBE0's and HISS's are 8 to 9% over."}, "density_g/cm³": 5.92, "sites": "6 in 6 cells, each an O that was chosen at random, apart from its cell's others", "of_which_are_in_a_lower_form_of_their_cell,_to_which_the_defect_led,_and_needn't_be_typical": 2, "of_which_had_their_hops_searched,_and_so_could_settle_lower": 5, "mean_gap_eV": {"r²SCAN": 0.92, "HSE06": 2.04, "DD-PBE0": 2.76, "HISS": 2.92, "HSE06, relaxed": 2.07}, "sites_with_a_form_from_r²SCAN's_search,_by_charge": {"+1": 6, "−1": 5}, "sites_with_no_trap_for_further_electrons_at_the_defect_in_r²SCAN,_which_alone_searched_them": 1, "sites_with_both_even_charges,_by_the_stablest_at_the_conduction_edge": {"r²SCAN": {"+1": 5}, "HSE06": {"+1": 5}, "DD-PBE0": {"+1": 5}, "HISS": {"+1": 5}, "HSE06, relaxed": {"+1": 4}}, "the level (+1/−1) from the conduction edge, in eV": {"sites": 4, "mean": {"r²SCAN": 1.27, "HSE06": 1.06, "DD-PBE0": 0.75, "HISS": 0.79, "HSE06, relaxed": 1.04}, "standard_deviation": {"r²SCAN": 0.49, "HSE06": 0.52, "DD-PBE0": 0.52, "HISS": 0.54, "HSE06, relaxed": 0.52}, "least": {"r²SCAN": 0.7, "HSE06": 0.46, "DD-PBE0": 0.15, "HISS": 0.23, "HSE06, relaxed": 0.45}, "most": {"r²SCAN": 1.73, "HSE06": 1.59, "DD-PBE0": 1.28, "HISS": 1.39, "HSE06, relaxed": 1.57}, "note": "It leaves out the 1 at which r²SCAN found no trap. At 4 of the 4 the trap is shallow in r²SCAN, and a larger cell may not hold it."}, "the formation energy at charge +1, in eV": {"sites": 5, "mean": {"r²SCAN": 0.8, "HSE06": 1.08, "DD-PBE0": 1.38, "HISS": 1.36, "HSE06, relaxed": 1.09}, "standard_deviation": {"r²SCAN": 0.32, "HSE06": 0.33, "DD-PBE0": 0.34, "HISS": 0.38, "HSE06, relaxed": 0.34}, "least": {"r²SCAN": 0.35, "HSE06": 0.57, "DD-PBE0": 0.87, "HISS": 0.74, "HSE06, relaxed": 0.58}, "most": {"r²SCAN": 1.16, "HSE06": 1.46, "DD-PBE0": 1.76, "HISS": 1.75, "HSE06, relaxed": 1.47}, "note": "At 1 of the 6 sites r²SCAN found no trap for further electrons at the defect."}, "the formation energy at charge −1, in eV": {"sites": 5, "mean": {"r²SCAN": 3.34, "HSE06": 3.23, "DD-PBE0": 2.92, "HISS": 3.02, "HSE06, relaxed": 3.2}, "standard_deviation": {"r²SCAN": 0.95, "HSE06": 1.02, "DD-PBE0": 1.03, "HISS": 1.07, "HSE06, relaxed": 1.02}, "least": {"r²SCAN": 2.09, "HSE06": 1.93, "DD-PBE0": 1.61, "HISS": 1.76, "HSE06, relaxed": 1.91}, "most": {"r²SCAN": 4.62, "HSE06": 4.64, "DD-PBE0": 4.33, "HISS": 4.54, "HSE06, relaxed": 4.61}, "note": "At 1 of the 6 sites r²SCAN found no trap for further electrons at the defect. At 5 of the 5 the trap is shallow in r²SCAN, and a larger cell may not hold it."}, "the Fermi level at which the ion at charge +1 would take two electrons and part into a neutral vacancy and a distant ion, from the conduction edge, in eV": {"sites": 4, "mean": {"r²SCAN": 1.15, "HSE06": 0.95, "DD-PBE0": 0.64, "HISS": 0.72}, "standard_deviation": {"r²SCAN": 0.13, "HSE06": 0.18, "DD-PBE0": 0.18, "HISS": 0.24}, "least": {"r²SCAN": 1.02, "HSE06": 0.8, "DD-PBE0": 0.49, "HISS": 0.53}, "most": {"r²SCAN": 1.33, "HSE06": 1.22, "DD-PBE0": 0.91, "HISS": 1.07}, "note": "Those that have it needn't be typical. At 3 of the 4 the vacancy is shallow in r²SCAN."}, "the energy of filling the same site's vacancy from ½Cl₂, from charge 0 to +1, with electrons at the conduction edge, in eV": {"sites": 4, "mean": {"r²SCAN": -2.83, "HSE06": -2.34, "DD-PBE0": -2.06, "HISS": -2.53}, "standard_deviation": {"r²SCAN": 0.16, "HSE06": 0.22, "DD-PBE0": 0.22, "HISS": 0.28}, "least": {"r²SCAN": -3.01, "HSE06": -2.62, "DD-PBE0": -2.34, "HISS": -2.91}, "most": {"r²SCAN": -2.62, "HSE06": -2.09, "DD-PBE0": -1.81, "HISS": -2.22}, "note": "Those that have it needn't be typical."}, "the energy of filling the same site's vacancy from ½Cl₂, from charge +2 to +1, with electrons at the conduction edge, in eV": {"sites": 4, "mean": {"r²SCAN": -2.15, "HSE06": -2.07, "DD-PBE0": -2.42, "HISS": -2.78}, "standard_deviation": {"r²SCAN": 0.29, "HSE06": 0.35, "DD-PBE0": 0.35, "HISS": 0.37}, "least": {"r²SCAN": -2.46, "HSE06": -2.44, "DD-PBE0": -2.79, "HISS": -3.22}, "most": {"r²SCAN": -1.9, "HSE06": -1.71, "DD-PBE0": -2.05, "HISS": -2.44}, "note": "Those that have it needn't be typical."}}